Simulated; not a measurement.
{"formula": "CsRu(SO4)2", "space_group": "R-3", "property": "relaxed structure and formation energy", "method": {"name": "r²SCAN", "program": "our DFT code", "known_error": "On oxides and halides in our tests, it missed measured formation enthalpies by 0.07 eV per atom and volumes by 1% on average. Its competing phases and elements may have used any of our builds. Put on one zero, their energies agreed within 0.13 meV per atom in nine of ten, but about one magnetic run in fifty ended in another state."}, "notes": ["A learned potential took the relaxation's first steps, and DFT finished it. No distortion of lower symmetry was looked for, except any that an order of spins or orbitals brings, so the crystal may be unstable against one.", "The hull is built from a list of measured and predicted phases of these elements, in the same method. Most of those were relaxed by a learned potential and then loosely by DFT, which in a few left the potential's cell as it was.", "In our tests the cohesive energies of 22 transition metals missed by 0.4 eV per atom on average, and a compound carries its elements' errors in proportion.", "A label such as O1 counts that element's sites, in the structure's order.", "The formation energy is relative to bcc Cs, hcp Ru, orthorhombic S₈ and O₂ molecules.", "Its gap is called direct or indirect in the zone of the magnetic cell, which is twice as large as the crystal's primitive cell and folds its bands.", "The calculation leaves out spin–orbit coupling, which is strong on Ru, and can change or remove the moments, and with them the order and any gap.", "r²SCAN can choose the wrong magnetic order, or give one to a crystal that really has none."], "caution": "Some of these results are doubtful; see the notes after them.", "values": {"formation_energy_eV_per_atom": -1.504, "energy_above_hull_meV_per_atom": 0, "cohesive_energy_eV_per_atom": 4.47, "band_gap_eV": 0.97, "gap_is_direct": false, "least_direct_gap_eV": 1.02, "density_g_per_cm3": 3.92, "volume_Å3_per_atom": 15.03, "magnetic_order": "antiferromagnetic", "kind_of_order_is_decided_in_this_method": false, "net_moment_μB_per_formula_unit": 0.0, "dimensions_of_bonding": 3, "is_polar": false, "nearest_neighbours_Å": {"S–O": 1.45, "Ru–O": 2.05, "Cs–O": 3.08}, "neighbours": {"Cs": "6 O at 3.08 Å [CsO₆ octahedron, angles 77 to 103°; 6 more O at 3.72 Å]", "Ru": "6 O at 2.05 Å [RuO₆ octahedron]", "S": "4 O (1 at 1.45 and 3 at 1.49 Å)", "O1": "1 S at 1.45 Å and 3 Cs at 3.08 Å", "O2": "1 S at 1.49 Å and 1 Ru at 2.05 Å (S–O–Ru 134°)"}, "lowest_mixture_of_other_formulas": [{"formula": "RuO(SO4)", "space_group": "C2/c", "share_of_atoms": 0.51, "formation_energy_eV_per_atom": -1.216, "structure_is_from": "our own calculations"}, {"formula": "Cs2S2O7", "space_group": "P-1", "share_of_atoms": 0.458, "formation_energy_eV_per_atom": -1.809, "structure_is_by_analogy": true}, {"formula": "RuO2", "space_group": "P4_2/mnm", "share_of_atoms": 0.016, "formation_energy_eV_per_atom": -1.193, "structure_is_from": "the Materials Project"}, {"formula": "RuS2", "space_group": "Pa-3", "share_of_atoms": 0.016, "formation_energy_eV_per_atom": -0.703, "structure_is_from": "the Materials Project"}], "energy_above_that_mixture_meV_per_atom": -25}, "structure": {"cell": {"a": 4.823, "c": 26.858}, "sites": [["Cs", "3a", 0, 0, 0], ["Ru", "3b", 0, 0, 0.5], ["S", "6c", 0, 0, 0.2298], ["O", "6c", 0, 0, 0.284], ["O", "18f", 0.0192, 0.3019, 0.2117]], "relaxed_in": "r²SCAN", "before_relaxation": {"source": "a calculated one, made by putting other elements into a structure from the Materials Project or the Crystallography Open Database and relaxing it with the learned potential PET-OMat", "space_group": "R-3", "cell": {"a": 4.904, "c": 27.097}, "sites": [["Cs", "3a", 0, 0, 0], ["Ru", "3b", 0, 0, 0.5], ["S", "6c", 0, 0, 0.2294], ["O", "6c", 0, 0, 0.2835], ["O", "18f", 0.0283, 0.304, 0.2116]]}}, "repeats": [{"of": "relaxation and ground state", "report": ["VASP relaxed CsRu(SO₄)₂ again in r²SCAN, from our DFT code's structure but with its own starting spins, with VASP's own PAW files and energies of the elements. Our DFT code's values are in brackets.", "It has space group R-3, with a = 4.818 Å (4.823 Å), c = 26.903 Å (26.858 Å), and no atom shifted by more than 0.009 Å within the cell.", "Formation energy: −1.504 eV per atom (−1.504).", "Volume: 15.03 Å³ per atom (15.03).", "Gap: 0.85 eV (0.97).", "Net moment: 1.00 μB per formula unit (0.00).", "Largest site moment: 0.64 μB (0.64).", "Magnetism: undecided, since the lowest states are too close to rank with confidence. One has opposed spins and no net moment, and the results here are for another, which is ferromagnetic, with a net moment of 1.00 μB per formula unit (μ₀M = 0.065 T). The moments within atomic spheres, whose radii are about 0.4 of each atom's shortest bond and so grow with it, are Ru 0.64 μB.", "This is the lowest state found from five collinear starts. On the structure relaxed from parallel spins, rougher runs with fewer k-points give the states these energies in meV per Ru, by the share of Ru–Ru pairs that are opposed: parallel, 0; none at 4.82 Å and all at 9.39 Å, +0.3; 2/3 at 4.82 Å and 2/3 at 9.39 Å, +1.2; 2/3 at 4.82 Å and 1/3 at 9.39 Å, +2.3. With the full k-points, and relaxed only where that promised a gain, the best other state lies within 0.1 meV per Ru of it. In the rougher runs, an opposed order at +2.3 meV per Ru has a gap in r²SCAN that is 0.13 eV wider than parallel spins'. The list leaves out the state without moments, which lies at +431."], "run_times": {"this_calculation": ["The learned potential PET-OMat, finite-difference Hessian to precondition DFT's relaxation (12 atoms): 7 s on 4 vCPUs (Intel Xeon)."]}}], "notes_on_the_results": {"notes": ["The lowest orders that were compared lie within 1 meV per magnetic atom of each other, so in this method the crystal would order only below about 10 K, if at all, unless other pairs of spins couple more strongly.", "Through its 6 O, Ru shares corners with 6 S. Through its 4 O, S shares corners with 3 Ru. That count leaves out Cs.", "Another structure of this formula, one from OQMD in space group C2/m, lies 1 meV per atom above the crystal, which counts as a tie, and its volume is about 2% larger.", "The magnetic order is undecided, since the lowest states are too close to rank with confidence.", "The gap depends on the order: in r²SCAN and on the same k-points, another state, with a net moment of 1.0 μB per formula unit, has a gap that is 0.13 eV narrower.", "Without a U, the gap in r²SCAN of a compound with moments on an open d shell can be several times too narrow."]}, "run_times": {"relaxation_and_ground_state": ["The learned potential PET-MAD, first guess at the structure, which DFT may not use (12 atoms): 13 s on 4 vCPUs (Intel Xeon).", "Our DFT code, r²SCAN single point, 4 runs (12 atoms): from 6 s (108 k-points, light settings) to 18 s (128 k-points, spin-polarised, light settings) on 4 vCPUs (Intel Xeon), summing to 46 s.", "Our DFT code, r²SCAN single point, 5 runs (spin-polarised): from 9 s (12 atoms, 256 k-points) to 31 s (24 atoms, 128 k-points) on 16 vCPUs (Intel Xeon), summing to 91 s.", "Our DFT code, r²SCAN relaxation (12 atoms, 108 k-points, spin-polarised, 5 steps): 10 s on 16 vCPUs (Intel Xeon).", "Our DFT code, r²SCAN single point with band energies, 2 runs (24 atoms, 128 k-points, spin-polarised): 32 s (bands at 29 k-points) and 82 s (bands at 214 k-points) on 16 vCPUs (Intel Xeon).", "Together these used 61 vCPU-minutes."]}}